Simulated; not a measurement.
{"formula": "KLaCr2O8", "space_group": "P2_1/c", "property": "effective masses", "method": {"name": "r²SCAN without spin–orbit coupling or phonons, as the bare bands' conductivity masses, averaged over each edge's carriers at 300 K", "program": "The DFT code and BoltzTraP2 26.3.1"}, "notes": ["A carrier's mass is the harmonic mean over directions.", "The distance to the next band is the least at one k-point, among the states within 0.1 eV of the edge.", "Values are capped at 50 mₑ. A heavier mass is only rough, and the interpolation's noise can make it far too light.", "Coordinates of k are in the reciprocal axes of the conventional cell.", "The remaining notes are on the crystal's structure and ground state.", "In a chromate or an alkali metal's vanadate, the gap in r²SCAN can be too wide, as four were by 15 to 23% in our tests."], "caution": "Some of these results are doubtful; see the notes after them.", "structure": {"cell": {"a": 8.698, "b": 7.49, "c": 11.053, "beta": 92.63}, "sites": [["K", "4e", 0.0679, 0.1522, 0.3374], ["La", "4e", 0.4398, 0.6637, 0.655], ["Cr", "4e", 0.2152, 0.6648, 0.4107], ["Cr", "4e", 0.306, 0.1636, 0.6063], ["O", "4e", 0.0833, 0.5248, 0.3707], ["O", "4e", 0.1241, 0.1324, 0.6054], ["O", "4e", 0.1889, 0.7455, 0.0435], ["O", "4e", 0.235, 0.6817, 0.8051], ["O", "4e", 0.3526, 0.1594, 0.1908], ["O", "4e", 0.3592, 0.1874, 0.4674], ["O", "4e", 0.3828, 0.5617, 0.4374], ["O", "4e", 0.4038, 0.5012, 0.1769]], "relaxed_in": "r²SCAN", "starting_structure": "a measured one from the Crystallography Open Database"}, "values": {"electron_mass_mₑ": 11, "electron_masses_by_direction_mₑ": {"along c": 6.0, "along b": 10, "normal to the bc plane": "over 50"}, "electron_density_of_states_mass_mₑ": 12, "effective_density_of_conduction_states_at_300_K_per_cm3": 1e+21, "conduction_bottom_at": "zone-boundary point k = (0.5, 0, 0)", "distance_to_the_next_conduction_band_eV": 0.0, "hole_mass_mₑ": 12, "hole_masses_by_direction_mₑ": {"along c": 4.7, "along b": "over 50", "normal to the bc plane": "over 50"}, "hole_density_of_states_mass_mₑ": 14, "effective_density_of_valence_states_at_300_K_per_cm3": 1.3e+21, "valence_top_at": "Γ", "distance_to_the_next_valence_band_eV": 0.0}, "ground_state": {"method": "r²SCAN", "program": "dft", "energy_above_hull_meV_per_atom": 0, "magnetic_order": "none"}, "notes_on_the_results": {"notes": ["Electrons, whose edge lies at the zone-boundary point k = (0.5, 0, 0): 6.05 mₑ along c, 10.3 along b and 82 normal to the bc plane, with a harmonic mean of 10.9. Their density-of-states mass, with all bands and valleys, is 11.9 mₑ. At the edge's own wavevector, the next band lies 0.09 eV higher. Among the states within 0.1 eV of the edge, that vertical distance falls to zero.", "The valence band comes within 0.02 eV of its top at the zone-boundary point k = (0.5, 0, 0) too.", "Holes, whose edge lies at Γ: 4.72 mₑ along c, 54 along b and 94 normal to the bc plane, with a harmonic mean of 12.4. Their band comes within 0.02 eV of that edge at the zone-boundary point k = (0.5, 0, 0), where the gap counts as direct. Their density-of-states mass, with all bands and valleys, is 14.0 mₑ. At the edge's own wavevector, the next band lies 0.03 eV lower. Among the states within 0.1 eV of the edge, that vertical distance falls to zero.", "A check of the slopes at some points suggests that the interpolation makes the holes about 11% too heavy."], "on_the_method": {"known_error": "We have no test on bands as narrow as its electrons' and holes', whose masses depend strongly on the functional, and whose real carriers often hop as small polarons."}}, "run_times": {"this_property": ["r²SCAN single point with band energies, 6 runs (48 atoms, 18 k-points): from 9 s (bands at 1 k-point) to 2.1 min (bands at 320 k-points) on 16 vCPUs (AMD EPYC), summing to 8.0 min.", "BoltzTraP2, band interpolation and Boltzmann transport (48 atoms, 27 bands, 433 irreducible k-points): 7 s on 4 vCPUs (AMD EPYC).", "Together these used 2.1 vCPU-hours."]}}